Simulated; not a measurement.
{"title": "The residual resistivity of CuAl2 (θ phase) with Re on sites of Cu, 2.9 for each 100 of all its sites, which is 9% of its Cu sites", "composition, at.%": {"Cu": 30.5, "Al": 66.7, "Re": 2.9}, "the perfect crystal": "CuAl2 (θ phase), I4/mcm (140)", "series": ["The residual resistivity of CuAl2 (θ phase) with Re on sites of Cu", "The residual resistivity of CuAl2 (θ phase) with defects, about 3 for each 100 of all the crystal's sites", "The residual resistivity of aluminides with Re on sites of the other element, about 3 for each 100 of all the crystal's sites"], "method": "The Kubo–Greenwood formula, summed by our own script on the levels and velocities of plane-wave PAW DFT in VASP 6.6.1, in r²SCAN, PBEsol and LDA, all on structures that PBEsol relaxed at 400 eV on 2×2×2 k-points. Each method has one self-consistent run on each cell, on 8 other inequivalent k-points, at 400 eV, with a Gaussian smearing of 0.1 eV and the PBE PAW datasets Al, Cu and Re. The runs have no spin, and no moments were tried. A periodic cell conducts perfectly by itself, so each one's conductivity, as a mean over directions, was summed with an added scattering rate η of 0.1 to 0.5 eV (a Lorentzian's half width), and fitted to 1/(ρ + aη) + cη. The result is the cells' mean ρ, and the extrapolation is our own. The atoms are at rest, so it leaves out phonons, as well as grain boundaries, surfaces, spin–orbit coupling and localisation beyond the cell.", "structures found by": "Three supercells of different shapes each had 70 Cu and 140 Al sites. In each, 6 random Cu atoms were replaced by Re. Each cell was shaken and relaxed on the learned potential PET-MAD, and PBEsol then relaxed its atoms and its cell. The disorder is frozen in, and wasn't annealed. We didn't calculate whether the crystal would hold so much, or would hold it in this form, so a real film may instead have other defects, clusters or a second phase.", "our tests": "We compared about 680 of our results with about 3 defects for each 100 sites, in PBEsol, with the dilute limit by another method and program, which they needn't match exactly. In hosts with ample carriers, about 530 defects with no spin gave a median of 0.99 times that limit, with four fifths between 0.78 and 1.22 times, and all between 0.3 and 2.5. Another 70 weak scatterers, whose limit is under 5 µΩ·cm, gave 0.8 to 2.3 times, and 34 that were run with spin 0.2 to 1.9. In semimetals and other hosts with few carriers, 46 gave 0.1 to 3.3 times. That leaves out the cases that we call unresolved and ten whose guests lay in another place, and no larger amount was compared. The functionals share these errors, so their spread is no bound on them.", "lab check": "This method narrowly passed its lab check on crystals. r²SCAN (or PBEsol, for three with moments) was off by a factor of 1.32 on average, where our limit for passing is 1.35, against the measured residual resistivities of 21 crystals with 2 to 26% of vacancies or solutes. It gave 0.6 to 1.3 times the measured value, but 3.5 times for one nitride whose perfect crystal is unstable. It put in the right order all ten pairs that differ only in amount, and whose measured values differ by over 20%. None had interstitials or exchanged atoms, and none was of NiAl, TiN, Ru, Mo, Rh or Ir.", "results": {"r²SCAN": {"the residual resistivity, in µΩ·cm": 35.3, "the same from each cell alone, µΩ·cm": [37.9, 33.1, 35.0], "the same from η of 0.2 to 0.6 eV, µΩ·cm": 37.6, "the same for the perfect crystal, which should give zero, µΩ·cm": 0.8, "states at the Fermi level, per eV and atom": 0.33, "the perfect crystal's states there": 0.29}, "PBEsol": {"the residual resistivity, in µΩ·cm": 33.9, "the same from each cell alone, µΩ·cm": [36.7, 31.6, 33.3], "the same from η of 0.2 to 0.6 eV, µΩ·cm": 36.0, "the same for the perfect crystal, which should give zero, µΩ·cm": 0.7, "states at the Fermi level, per eV and atom": 0.35, "the perfect crystal's states there": 0.31}, "LDA": {"the residual resistivity, in µΩ·cm": 33.2, "the same from each cell alone, µΩ·cm": [36.1, 30.9, 32.6], "the same from η of 0.2 to 0.6 eV, µΩ·cm": 35.3, "the same for the perfect crystal, which should give zero, µΩ·cm": 0.7, "states at the Fermi level, per eV and atom": 0.35, "the perfect crystal's states there": 0.31}}, "the methods' range, as % of their mean": 6, "the resistivity over the number of defects for each 100 of all the sites, µΩ·cm": {"r²SCAN": 12, "PBEsol": 12, "LDA": 12}, "each element's rough share of the states at the Fermi level within the atoms' spheres, in r²SCAN, %": {"Cu": 44, "Al": 40, "Re": 16}, "the relaxed cells, in PBEsol": {"density, g/cm³": 4.84, "the perfect crystal's density, g/cm³": 4.49, "swelling over the perfect crystal with as many sites, % by volume (unsure by 0.5 points or more)": 1.1, "the largest principal strain of any cell against the perfect crystal, at equal volumes, % (unsure by up to 2 points)": 0.5, "rms move of the atoms from their sites, Å": 0.05, "shortest and typical distance from an atom of the first element to the nearest of the second, Å": {"Re–Re": [2.4, 4.78], "Re–Cu": [2.47, 2.51], "Re–Al": [2.54, 2.56], "Cu–Cu": [2.33, 2.4], "Cu–Al": [2.48, 2.54], "Al–Al": [2.67, 2.71]}}, "the first cell": {"vectors, Å": [[-12.051, -6.02, 4.81], [-6.032, 12.053, -4.811], [-3.025, -9.08, -12.115]], "atoms, Å": [["Al", -17.12, -2.03, -9.72], ["Al", -16.04, -7.05, -7.3], ["Al", -16.02, -5.05, -9.79], ["Al", -17.1, -3.98, -7.36], ["Al", -14.14, 0.92, -12.09], ["Al", -13.02, -3.97, -9.73], ["Al", -13.03, -2.09, -12.1], ["Al", -14.1, -0.98, -9.74], ["Al", -5.06, -8.11, -9.62], ["Al", -10.0, -0.99, -12.09], ["Al", -10.04, 0.93, -14.47], ["Al", -11.08, 2.02, -12.06], ["Al", -14.13, -5.04, -7.25], ["Al", -13.01, -9.99, -4.91], ["Al", -13.06, -8.13, -7.29], ["Al", -14.12, -7.02, -4.85], ["Al", -11.09, -2.05, -9.71], ["Al", -10.03, -6.99, -7.33], ["Al", -10.06, -5.07, -9.7], ["Al", -11.13, -3.99, -7.28], ["Al", -8.07, 0.92, -12.15], ["Al", -7.05, -4.04, -9.67], ["Al", -6.99, -2.1, -12.18], ["Al", -8.09, -0.99, -9.63], ["Al", -8.06, -5.05, -7.22], ["Al", -13.02, 2.04, -9.64], ["Al", -6.99, -8.12, -7.24], ["Al", -8.08, -7.01, -4.8], ["Al", -5.08, -2.14, -9.62], ["Al", -10.02, 5.02, -12.03], ["Al", -3.97, -5.09, -9.66], ["Al", -5.04, -4.03, -7.21], ["Al", -11.09, -8.09, -4.79], ["Al", -16.05, -0.96, -7.29], ["Al", -16.04, 0.92, -9.63], ["Al", -17.13, 2.06, -7.21], ["Al", -14.12, 0.95, -7.21], ["Al", -13.03, -3.97, -4.88], ["Al", -13.03, -2.04, -7.29], ["Al", -14.11, -0.95, -4.91], ["Al", -11.1, 3.96, -9.68], ["Al", -10.04, -0.99, -7.26], ["Al", -10.01, 0.93, -9.68], ["Al", -11.1, 2.04, -7.26], ["Al", -2.08, -5.12, -7.25], ["Al", -6.99, 2.02, -9.6], ["Al", -19.05, -2.05, -7.23], ["Al", -8.1, 5.04, -9.68], ["Al", -11.11, -2.09, -4.86], ["Al", -9.99, -7.01, -2.41], ["Al", -9.98, -5.08, -4.86], ["Al", -11.09, -3.97, -2.44], ["Al", -8.1, 0.92, -7.24], ["Al", -6.97, -3.95, -4.86], ["Al", -6.99, -2.11, -7.22], ["Al", -8.11, -1.0, -4.8], ["Al", -17.14, -2.07, -4.93], ["Al", -3.93, -0.97, -7.21], ["Al", -16.01, -5.08, -4.85], ["Al", -5.1, 2.04, -7.3], ["Al", -5.03, -2.07, -4.79], ["Al", -10.01, 5.06, -7.25], ["Al", -3.97, -5.11, -4.84], ["Al", -5.06, -3.98, -2.42], ["Al", -14.09, -5.04, -2.51], ["Al", -19.05, 2.03, -4.86], ["Al", -13.03, -8.1, -2.46], ["Al", -2.08, -1.0, -4.83], ["Al", -17.15, 3.96, -4.82], ["Al", -16.06, -0.97, -2.49], ["Al", -16.04, 0.95, -4.84], ["Al", -17.13, 2.03, -2.45], ["Al", -8.1, -5.09, -2.43], ["Al", -13.0, 2.04, -4.86], ["Al", -13.01, 3.95, -7.21], ["Al", -14.1, 5.07, -4.86], ["Al", -14.11, 0.93, -2.46], ["Al", -13.01, -3.95, -0.01], ["Al", -13.02, -2.05, -2.49], ["Al", -14.11, -0.94, -0.02], ["Al", -11.11, 3.97, -4.87], ["Al", -9.97, -0.96, -2.43], ["Al", -9.98, 0.94, -4.89], ["Al", -11.12, 2.04, -2.47], ["Al", -8.08, 6.96, -7.21], ["Al", -7.04, 2.04, -4.82], ["Al", -7.01, 3.97, -7.23], ["Al", -8.08, 5.06, -4.86], ["Al", -11.08, -2.05, -0.07], ["Al", -16.03, 5.09, -2.47], ["Al", -10.0, -5.07, 0.0], ["Al", -11.08, -3.99, 2.41], ["Al", -8.1, 0.97, -2.44], ["Al", -6.97, -3.96, -0.02], ["Al", -7.01, -2.09, -2.4], ["Al", -8.08, -0.97, -0.03], ["Al", -5.09, 3.94, -4.84], ["Al", -3.99, -1.03, -2.39], ["Al", -3.99, 0.97, -4.79], ["Al", -5.07, 2.06, -2.4], ["Al", -2.09, 0.95, -2.4], ["Al", -6.98, 8.08, -4.82], ["Al", -6.99, 9.99, -7.21], ["Al", -2.08, -0.97, 0.07], ["Al", -14.07, 7.01, -2.41], ["Al", -13.0, 2.04, -0.1], ["Al", -13.01, 3.98, -2.47], ["Al", -17.14, -3.96, -12.23], ["Al", -5.05, -2.07, -0.02], ["Al", -10.0, 5.08, -2.47], ["Al", -9.98, 6.97, -4.84], ["Al", -11.09, 8.06, -2.43], ["Al", -14.14, -5.09, -12.18], ["Al", -13.11, -10.13, -9.74], ["Al", -9.98, 0.93, -0.1], ["Al", -14.08, -7.08, -9.77], ["Al", -8.06, 6.99, -2.39], ["Al", -6.98, 2.07, -0.11], ["Al", -7.02, 3.98, -2.45], ["Al", -11.11, -3.98, -12.17], ["Al", -17.13, 3.98, -0.01], ["Al", -3.98, 5.06, -2.41], ["Al", -16.03, 0.97, -0.09], ["Al", -8.07, -0.99, -14.55], ["Al", -11.13, -8.12, -9.67], ["Al", -16.03, -0.99, -12.11], ["Al", -10.02, -11.12, -9.69], ["Al", -11.1, -10.04, -7.28], ["Al", -8.11, -5.11, -12.03], ["Al", -6.99, -10.03, -9.7], ["Al", -3.95, 0.94, 0.02], ["Al", -8.09, -7.01, -9.66], ["Al", -17.09, -8.1, -9.76], ["Al", -3.97, -7.01, -11.97], ["Al", -13.07, -1.99, 2.41], ["Al", -5.09, -4.01, -12.0], ["Al", -14.12, -11.12, -7.28], ["Al", -19.02, -3.97, -9.7], ["Al", -19.06, -2.09, -12.01], ["Al", -20.15, -0.98, -9.66], ["Cu", -6.04, -0.04, -10.89], ["Cu", -15.08, -3.05, -10.94], ["Cu", -15.06, -2.96, -8.53], ["Cu", -12.06, -0.05, -13.29], ["Cu", -12.08, -0.01, -10.89], ["Cu", -15.09, -9.04, -6.07], ["Cu", -15.04, -9.11, -3.64], ["Cu", -12.04, -6.06, -5.99], ["Cu", -9.05, -3.02, -10.9], ["Cu", -9.07, -3.04, -8.47], ["Cu", -9.07, -9.04, -5.97], ["Cu", -15.07, 2.98, -8.42], ["Cu", -6.01, -6.04, -8.43], ["Cu", -6.05, -6.06, -6.03], ["Cu", -18.11, 0.01, -8.47], ["Cu", -18.09, 0.0, -6.06], ["Cu", -15.1, -3.04, -6.11], ["Cu", -15.06, -2.96, -3.69], ["Cu", -12.07, 0.0, -8.48], ["Cu", -12.06, -0.02, -6.07], ["Cu", -9.01, 2.94, -10.86], ["Cu", -9.07, 3.02, -8.46], ["Cu", -12.03, -6.03, -3.65], ["Cu", -12.07, -6.02, -1.31], ["Cu", -9.06, -3.02, -6.06], ["Cu", -9.05, -3.04, -3.63], ["Cu", -6.03, -0.01, -5.93], ["Cu", -6.03, -6.02, -3.63], ["Cu", -12.04, 6.03, -6.05], ["Cu", -3.01, -3.04, -6.03], ["Cu", -3.02, -3.1, -3.61], ["Cu", -6.06, 6.01, -8.47], ["Cu", -6.02, 6.0, -6.05], ["Cu", -15.08, 3.02, -6.02], ["Cu", -15.05, 2.97, -3.64], ["Cu", -15.08, -3.04, -1.33], ["Cu", -12.03, -0.01, -3.67], ["Cu", -12.07, -0.04, -1.27], ["Cu", -9.05, 2.99, -6.06], ["Cu", -9.08, 3.01, -3.66], ["Cu", -12.08, -5.99, 3.71], ["Cu", -9.04, -3.05, -1.21], ["Cu", -8.99, -3.0, 1.21], ["Cu", -6.07, -0.04, -3.6], ["Cu", -6.02, 0.0, -1.23], ["Cu", -9.01, 9.03, -6.0], ["Cu", -9.05, 9.02, -3.58], ["Cu", -15.08, 3.04, -1.28], ["Cu", -18.07, -6.05, -11.06], ["Cu", -12.05, 6.03, -3.66], ["Cu", -12.03, 6.03, -1.25], ["Cu", -12.02, 0.04, 1.15], ["Cu", -15.1, -9.13, -8.51], ["Cu", -9.08, 3.02, -1.26], ["Cu", -12.04, -6.07, -11.03], ["Cu", -6.04, 6.05, -3.63], ["Cu", -9.05, -3.09, -13.34], ["Cu", -12.09, -12.15, -8.49], ["Cu", -12.05, -12.05, -6.07], ["Cu", -9.08, -9.06, -10.99], ["Cu", -3.0, 3.0, -1.08], ["Cu", -6.05, -6.09, -10.83], ["Cu", -9.04, 2.94, -15.66], ["Cu", -9.05, 3.01, -13.26], ["Re", -18.04, -6.04, -8.56], ["Re", -12.14, -6.04, -8.5], ["Re", -6.01, -0.06, -8.42], ["Re", -3.03, 3.03, -3.61], ["Re", -12.08, -6.03, 1.19], ["Re", -9.04, -9.08, -8.48]]}, "run_times": ["relaxations with the learned potential PET-MAD, and not DFT, 4 runs (210 atoms): 43 to 55 s each on 4 vCPUs (AMD EPYC).", "PBEsol relaxation, in VASP, 4 runs (210 atoms): 405 to 4,002 s each on 32 vCPUs (AMD EPYC, Intel Xeon).", "r²SCAN single point with optical matrix elements, in VASP, 6 runs (210 atoms): 1,344 to 3,874 s each on 32 vCPUs (AMD EPYC, Intel Xeon).", "PBEsol single point with optical matrix elements, in VASP, 6 runs (210 atoms): 1,406 to 3,387 s each on 32 vCPUs (AMD EPYC, Intel Xeon).", "LDA single point with optical matrix elements, in VASP, 6 runs (210 atoms): 1,351 to 2,740 s each on 32 vCPUs (AMD EPYC, Intel Xeon)."]}